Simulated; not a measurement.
{"formula": "Ba2Ga7Ge", "space_group": "P-4m2", "property": "Bader charges", "method": {"name": "r²SCAN, with Bader's analysis of the density", "program": "our DFT code", "known_error": "In our tests on over 100 crystals, our DFT code's and VASP's mean charges of an element differed by 0.01 e in the median, and by about 0.3 e at most, in perchlorates, where our DFT code's match a calculation with all the electrons."}, "notes": ["Sites are numbered by element in the order of the structure's list, and are given only where an element's atoms differ by 0.05 e or more.", "A Bader charge is not an oxidation state: in a salt it's usually smaller, and in an alloy it also counts how the atoms share the space.", "Our own script averages the atoms' charges, and gives any maximum of the density on a bond between two like atoms of a non-metal or metalloid to those atoms.", "Electrons between the atoms, as in an electride, count as an atom's unless the density has a maximum there."], "values": {"mean_charges_e": {"Ba": 1.23, "Ga": -0.27, "Ge": -0.54}, "charges_of_unlike_sites_e": {"Ga1": -0.24, "Ga2": -0.24, "Ga3": -0.24, "Ga4": -0.22, "Ga5": -0.37}, "mean_basin_volumes_Å3": {"Ba": 26.1, "Ga": 21.3, "Ge": 23.7}}, "structure": {"cell": {"a": 4.61, "c": 10.599}, "sites": [["Ba", "2g", 0, 0.5, 0.2505], ["Ga", "1a", 0, 0, 0], ["Ga", "1b", 0.5, 0.5, 0], ["Ga", "1c", 0.5, 0.5, 0.5], ["Ga", "2g", 0, 0.5, 0.6267], ["Ga", "2g", 0, 0.5, 0.8723], ["Ge", "1d", 0, 0, 0.5]], "relaxed_in": "r²SCAN", "starting_structure": "a calculated one from the Alexandria database"}, "ground_state": {"method": "r²SCAN", "program": "our DFT code", "energy_above_hull_meV_per_atom": 21, "magnetic_order": "none"}, "run_times": {"this_property": ["Our DFT code, r²SCAN single point with Bader charges (10 atoms, 384 k-points): 44 s on 4 vCPUs (AMD EPYC)."]}}